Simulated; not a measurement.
{"formula": "Sb2AsSe2", "space_group": "C2/m", "property": "band gap", "method": {"name": "HSE06, without phonons or spin–orbit coupling, but for the values that name the coupling", "program": "dft"}, "notes": ["The change that spin–orbit coupling makes to the gap is from HSE06 made self-consistent with it.", "Coordinates of k are in the reciprocal axes of the conventional cell.", "The remaining notes are on the crystal's structure and ground state.", "The ground state's two gaps alone don't show whether spin–orbit coupling has inverted the bands."], "structure": {"cell": {"a": 11.144, "b": 4.035, "c": 12.978, "beta": 114.29}, "sites": [["Sb", "4i", 0.0875, 0, 0.3982], ["Sb", "4i", 0.288, 0, 0.837], ["As", "4i", 0.1145, 0, 0.0117], ["Se", "4i", 0.328, 0, 0.4207], ["Se", "4i", 0.4805, 0, 0.77]], "relaxed_in": "r²SCAN+rVV10", "starting_structure": "a calculated one, made by putting other elements into a structure from the Materials Project or the Crystallography Open Database and relaxing it with the learned potential PET-OMat"}, "values": {"band_gap_eV": 0.32, "gap_type": "indirect", "valence_top_at": "zone-boundary point k = (1, 0, 0)", "conduction_bottom_at": "zone-boundary point k = (1, 0, −0.5)", "least_direct_gap_eV": 0.52, "least_direct_gap_at": "zone-boundary point k = (1, 0, 0)", "band_gap_with_spin_orbit_eV": 0.29, "least_direct_gap_with_spin_orbit_eV": 0.47}, "ground_state": {"method": "r²SCAN+rVV10", "program": "dft", "energy_above_hull_meV_per_atom": 0, "band_gap_eV": 0.11, "band_gap_with_spin_orbit_eV": 0.1, "magnetic_order": "none"}, "notes_on_the_results": {"notes": ["At their nearest, the two edges' k-points lie 0.27 Å⁻¹ apart."], "on_the_method": {"known_error": "In our tests on 27 semiconductors to which it gave under 1 eV, HSE06 missed the measured gap by 0.2 eV on average."}}, "run_times": {"this_property": ["HSE06 single point with band energies, 6 runs (10 atoms): from 24 s (25 k-points, bands at 5 k-points) to 56 s (100 k-points, bands at 7 k-points) on 16 vCPUs (AMD EPYC), summing to 3.6 min.", "HSE06+SOC single point with band energies, 6 runs (10 atoms, 40 k-points): from 2.1 min (bands at 2 k-points) to 4.7 min (bands at 10 k-points) on 32 vCPUs (AMD EPYC), summing to 22 min.", "Together these used 13 vCPU-hours."]}}